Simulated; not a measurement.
{"formula": "CuC5O2N2H3Br", "space_group": "Pmc2_1", "property": "magnetic ground state among collinear orders", "method": {"name": "r²SCAN+rVV10", "program": "dft", "known_error": "On metals with no moment on V to Ni or in an f shell in our tests, it told rightly whether a magnet has a net moment or is an antiferromagnet in 4 of 7, gave moments to 7 of 18 that have no magnetic order, and made weak magnets' moments several times too large. Its competing phases and elements may have used one too. Put on one zero, their energies agreed within 0.13 meV per atom in nine of ten, but about one magnetic run in fifty ended in another state."}, "notes": ["The moments are spins alone, and a site's is that within a sphere whose radius is about 0.4 of its atom's shortest bond.", "r²SCAN binds monovalent Cu in oxides too weakly against divalent Cu and the metal, by about 0.1 eV for each Cu atom in our test against measurement. So it makes Cu₂O unstable against CuO and Cu, though the real one is stable. r²SCAN binds monovalent Cu in halides too weakly against divalent Cu and the metal, by 0.3 to 0.5 eV for each Cu atom in our tests against measurement. So it makes the real CuCl, CuBr and CuI unstable, and halides with less Cu too stable.", "Without a U, r²SCAN+rVV10 can turn an insulating salt or complex with moments into a metal.", "r²SCAN+rVV10 can give a metal moments that are too large, or that the real one lacks, and can choose the wrong order."], "caution": "Some of these results are doubtful; see the notes after them.", "structure": {"cell": {"a": 5.634, "b": 6.397, "c": 9.296}, "sites": [["Cu", "2a", 0, -0.0101, 0], ["C", "2b", 0.5, 0.0899, 0.0311], ["C", "2b", 0.5, 0.1224, 0.4627], ["C", "2b", 0.5, 0.4601, 0.1633], ["C", "4c", 0.2929, 0.3609, 0.1268], ["O", "4c", 0.2994, 0.2021, 0.4387], ["N", "4c", 0.2908, 0.1759, 0.0606], ["H", "2b", 0.5, 0.3911, 0.7184], ["H", "4c", 0.129, 0.4354, 0.1535], ["Br", "2a", 0, 0.1735, 0.7534]], "relaxed_in": "r²SCAN+rVV10", "starting_structure": "a measured one from the Crystallography Open Database"}, "values": {"magnetic_order": "ferromagnetic", "kind_of_order_is_decided_in_this_method": false, "net_moment_μB_per_formula_unit": 1.0, "magnetisation_T": 0.07, "site_moments_μB": {"Cu": 0.62, "O": 0.05, "N": 0.05, "Br": 0.1}, "spin_polarisation_at_fermi_level_percent": -100, "whole_band_gap_of_the_insulating_spin_eV": 1.97, "list_of_orders": [{"order": "parallel spins", "energy_meV_per_magnetic_atom": 0}, {"order": "spins opposed in none of the Cu–Cu pairs at 4.67 Å, none at 5.62 Å and all at 6.39 Å", "energy_meV_per_magnetic_atom": 0.1}, {"order": "spins opposed in half of the Cu–Cu pairs at 4.67 Å, none at 5.62 Å and none at 6.39 Å", "energy_meV_per_magnetic_atom": 21}, {"order": "spins opposed in half of the Cu–Cu pairs at 4.67 Å, none at 5.62 Å and all at 6.39 Å", "energy_meV_per_magnetic_atom": 21}, {"order": "spins opposed in all of the Cu–Cu pairs at 4.67 Å, none at 5.62 Å and all at 6.39 Å", "energy_meV_per_magnetic_atom": 48}]}, "ground_state": {"method": "r²SCAN+rVV10", "program": "dft", "energy_above_hull_meV_per_atom": 249}, "notes_on_the_results": {"notes": ["By their coarse meshes of k-points, the list's energies can be several meV off.", "The polarisation is averaged over about 0.1 eV, and is negative since it favours the minority spin.", "Its cell's a ends 6% longer than in the measured structure from which it began, which is beyond the usual error.", "The magnetic order is undecided, since the lowest states are too close to rank with confidence. One of them has opposed spins and no net moment, and the values are for another.", "This is the lowest state found from 13 collinear starts. The list's distances and energies, per Cu, are from rougher runs with fewer k-points, on the structure relaxed from parallel spins. With the two compared states relaxed and with the full k-points, the best other state lies within 0.1 meV per Cu of it. The list leaves out further states, from +51 up.", "The ground state's Fermi level lies about 0.5 eV below a gap of about 1.0 eV, with 2 holes between them for every 28 atoms. It is a half-metal, with its gap in the majority spin."]}}